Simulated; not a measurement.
{"formula": "Li2WCl6", "space_group": "R-3", "property": "magnetic ordering temperature, exchange couplings and magnons", "method": {"name": "r²SCAN+U+rVV10 (U = 3 eV on W) fit to collinear orders' energies, with a classical Monte Carlo", "program": "The DFT code and UppASD 6.0.2", "known_error": "On oxides and fluorides with a U it was mostly too low, and came within a quarter of the measured ordering temperature for 7 of 9 in our first test but only 1 of 11 in a second, where it gave 0.1 to 2 times the measured one, and it was far too high for a ferromagnetic iodide."}, "notes": ["These values belong to the calculated collinear order, which may well not be the real one, and another order would have others.", "The couplings are from the energies of collinear orders, with the relaxed crystal held. 12 runs were made, in cells of up to 36 atoms. The k-meshes have 12 to 32 points.", "The model leaves out anisotropy, which can hold a collinear order against a small gain.", "The Curie–Weiss temperature is much rougher than an ordering temperature, and can have the wrong sign where couplings compete.", "A coupling's neighbours are the number of such pairs that an atom of its first site has, on average.", "With the same couplings, quantum spins S would have mean-field and Curie–Weiss temperatures (S + 1)/S times as large as these classical ones.", "With a U the couplings and magnons may still be too strong. Classical spins order too low, which can hide that in the temperature.", "The values leave out spin–orbit coupling.", "The remaining notes are on the crystal's structure and ground state.", "The magnetic orders were compared without spin–orbit coupling, which is strong on W, and can change which is lowest.", "r²SCAN+U+rVV10 can choose the wrong magnetic order, or give one to a crystal that really has none."], "caution": "Some of these results are doubtful; see the notes after them.", "structure": {"cell": {"a": 6.23, "c": 17.281}, "sites": [["Li", "6c", 0, 0, 0.3325], ["W", "3a", 0, 0, 0], ["Cl", "18f", 0.0021, 0.318, 0.0792]], "relaxed_in": "r²SCAN+U+rVV10 (U = 3 eV on W)", "starting_structure": "a calculated one, made by putting other elements into a structure from the Materials Project or the Crystallography Open Database and relaxing it with the learned potential PET-OMat"}, "values": {"neel_temperature_K": null, "mean_field_temperature_K": null, "curie_weiss_temperature_K": -3.1, "model_keeps_the_order": false, "magnon_bandwidth_meV": null, "mean_spins_with_what_they_induce_μB": {"W": 2.0}, "chief_couplings": [{"pair": "W–W", "distance_Å": 6.23, "neighbours": 6, "spins": "67% opposed", "J_meV": -0.34}, {"pair": "W–W", "distance_Å": 6.79, "neighbours": 6, "spins": "33% opposed", "J_meV": 0.21}, {"pair": "W–W", "distance_Å": 9.22, "neighbours": 6, "spins": "opposed", "J_meV": 0.0}]}, "ground_state": {"method": "r²SCAN+U+rVV10", "program": "dft", "energy_above_hull_meV_per_atom": 0, "magnetic_order": "antiferromagnetic"}, "notes_on_the_results": {"notes": ["They are fitted to E = −Σ J e·e over pairs of unit vectors, so a positive J favours parallel spins. There are 3 couplings, out to 9.2 Å, which take in those of longer bonds. The fit misses the energies by 0.00 meV per spin, where those energies span 2.2 meV per spin.", "All of one atom's couplings add up to: W +1.09 meV. In such a sum each counts as positive where it favours this order. In the model, parallel spins lie 0.95 meV per spin above this order, with the structure held.", "Cooled in UppASD, the model ends in a spiral or canted state, 0.03 meV per spin below this order. That gain is 5.2% of the cooled state's energy. In that state the W–W pairs at 6.23 Å that are parallel in this order have a mean cosine of −0.71, and the W–W pairs at 6.23 Å that are opposed in this order have a mean cosine of −0.31.", "In a classical Monte Carlo (UppASD) the cooled state orders at 1.7 K, against 4.4 K in mean field. Since that state isn't the collinear order that was calculated, neither of its temperatures is given as a value. In one direction the order has next to no stiffness, so the Monte Carlo's figure depends much on the shape of the sample that was simulated, and isn't given as a value.", "The remaining notes are on the crystal's structure and ground state.", "The gap in r²SCAN+U+rVV10 may be too narrow, but a U on Mo or W can also open a gap in a crystal that is really a metal."]}, "run_times": {"this_property": ["r²SCAN+U+rVV10 single point, 10 runs (spin-polarised): from 7 s (18 atoms, 24 k-points) to 28 s (36 atoms, 12 k-points) on 16 vCPUs, summing to 2.9 min.", "r²SCAN+U+rVV10 single point, 2 runs (18 atoms, 32 k-points, spin-polarised): 25 to 29 s each on 4 vCPUs (Intel Xeon).", "UppASD, classical Heisenberg Monte Carlo temperature scan with the model's ground state (2 spins and 18 couplings per cell, supercells of some thousands of spins): 40 s on 16 vCPUs (AMD EPYC).", "Together these used 60 vCPU-minutes."]}}